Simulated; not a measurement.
{"formula": "La3Rh2Ga3", "space_group": "C2/m", "property": "Bader charges", "method": {"name": "r²SCAN, with Bader's analysis of the density", "program": "our DFT code", "known_error": "In our tests on over 100 crystals, our DFT code's and VASP's mean charges of an element differed by 0.01 e in the median, and by about 0.3 e at most, in perchlorates, where our DFT code's match a calculation with all the electrons."}, "notes": ["Sites are numbered by element in the order of the structure's list, and are given only where an element's atoms differ by 0.05 e or more.", "A Bader charge is not an oxidation state: in a salt it's usually smaller, and in an alloy it also counts how the atoms share the space.", "Our own script averages the atoms' charges, and gives any maximum of the density on a bond between two like atoms of a non-metal or metalloid to those atoms.", "Electrons between the atoms, as in an electride, count as an atom's unless the density has a maximum there."], "structure": {"cell": {"a": 16.353, "b": 4.519, "c": 5.19, "beta": 99.94}, "sites": [["La", "2a", 0, 0, 0], ["La", "4i", 0.16, 0, 0.5732], ["Rh", "4i", 0.2103, 0, 0.102], ["Ga", "2d", 0, 0.5, 0.5], ["Ga", "4i", 0.3564, 0, 0.9446]], "relaxed_in": "r²SCAN", "starting_structure": "a calculated one from the Alexandria database"}, "values": {"mean_charges_e": {"La": 1.33, "Rh": -1.13, "Ga": -0.58}, "charges_of_unlike_sites_e": {"Ga1": -1.18, "Ga2": -0.28}, "mean_basin_volumes_Å3": {"La": 23.6, "Rh": 21.8, "Ga": 24.8}}, "ground_state": {"method": "r²SCAN", "program": "our DFT code", "energy_above_hull_meV_per_atom": 48, "magnetic_order": "none"}, "run_times": {"this_property": ["Our DFT code, r²SCAN single point with Bader charges (8 atoms, 540 k-points): 9 s on 16 vCPUs (AMD EPYC)."]}}